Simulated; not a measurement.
{"material": "amorphous Al₀.₆Ta₀.₄O₁.₉ on Si", "family": "amorphous insulators on silicon, germanium and other cubic channels", "design": {"channel": "Si", "host": "Al", "guest": "Ta", "share": 0.4, "nitrogen": 0}, "what": "one periodic stack of amorphous Al₀.₆Ta₀.₄O₁.₉ and Si(001), with two interfaces", "formula": "Al24Ta16O92Si88", "method": "A stack is periodic, with two abrupt interfaces on Si(001), and has no native oxide, interlayer, hydrogen or fixed charge. The insulator has just enough extra anions to take the electrons of the faces' cut bonds. The insulator was melted and quenched between the faces by the learned potential PET-MAD, with every mass set to 25 u, under restraints that keep the channel whole, its back bonds free of anions, the anions apart and the film unpolarised. Then r²SCAN relaxed it for up to about eight steps at one k-point, with the channel's inner planes held, and lined up the two sides by the potentials at their atoms. The insulator's edges are medians over 6 cells of the glass alone, which PET-MAD quenched and r²SCAN relaxed. They are from PBE0 with 1/ε∞ of exact exchange, in one snapshot of PET-MAD's zero-point and 300 K vibrations. The channel's edges are HSE06's at r²SCAN's lattice, with the valence edge raised as spin–orbit coupling raises r²SCAN's. The code is our DFT code, but for the channel's lattice and spin–orbit shift and the glass's ε∞, which are VASP's.", "check_against_measurements": {"summary": "This method failed its check, against internal photoemission from one group on 12 channels and photoemission from seven groups on silicon. Between channels, a change in the insulator's conduction edge over the channel's valence edge was 0.68 eV off (root mean square), where 0.5 was allowed and predicting no change gives 0.70. A change of insulator was 0.69 eV off for electrons, against 0.64, and 0.87 for holes, against 0.92. Without silica, both were about twice as far off as predicting no change. Against internal photoemission, the conduction edges of insulators other than silica lay 0.5 eV too low on silicon, on average, and 0.5 eV too high on germanium. Barriers for holes were 0.7 eV too high on average, and Al₂O₃'s and HfO₂'s on silicon 0.9 to 2.3 eV too high. Nine of the alloy channels weren't compared, SiGe among them. The channel's gap, which the barrier for electrons subtracts, is unchecked, as are the density, the permittivity and the bonds.", "properties": {}}, "caveats": ["The potential feels no long-range field, and it sets where the ions near the interface end up, and so the interface's dipole. Melting eight pairs again in r²SCAN moved their mean barriers by up to 0.7 eV, and the standard errors leave that out.", "A stack has a gap if r²SCAN gives it over 0.3 eV at its one k-point. The others are averaged in, and the mean is unsound if they are the majority.", "By our own rule, a cell is partly crystallised if its cations' strongest Bragg peak is over half a perfect crystal's. Glassy ones have 0.15 to 0.4 of it, and some lie between.", "The hybrid's gaps of these glasses can miss those of real films by about 2 eV either way. Silica's is 9.9 eV against a measured 8.9 (Afanas'ev and Stesmans, 2000)."], "why_null": "On silicon, melts by this potential put the conduction edges of Al₂O₃, AlN and ZrO₂ 0.9 to 1.7 eV below those from internal photoemission, so such melts' barriers are left null where the cations are mostly Al or mostly Zr.", "against_photoemission": "This very pair wasn't compared. In the check's Al₂O₃ on Si, the insulator's conduction edge over the channel's valence edge is 1.37 eV below the median of 4 series of measurements (whose values span 0.6 eV), and the barrier for holes is 1.87 eV above the median of 6 series of measurements (whose values span 1.0 eV). This design may miss by another amount.", "this_stack": {"electron_barrier_ev": null, "hole_barrier_ev": null, "r2scan_gap_at_one_k_point_ev": 0.851}, "mean_of_all_stacks": {"electron_barrier_ev": null, "hole_barrier_ev": null, "percent_with_a_gap": 70.0}, "partly_crystallised": false, "strongest_bragg_peak_of_the_cations": 0.214, "mean_atom_of_the_channel_faces": {"bonds_to_insulator_anions": 2.0, "bonds_to_insulator_cations": 0.0, "bonds_along_the_face": 0.0, "share_with_under_four_bonds": 0.0}, "largest_force_left_ev_angstrom": 0.084, "quench_ps": 14.4, "structure_from_learned_potential": {"lattice_angstrom": [[10.88, 0.0, 0.0], [0.0, 10.88, 0.0], [0.0, 0.0, 31.643]], "sites_fractional": [["Si", 0.9814, 0.9867, 0.43], ["Si", 0.2765, 0.2725, 0.4335], ["Si", 0.9813, 0.4806, 0.4265], ["Si", 0.273, 0.7788, 0.4319], ["Si", 0.4901, 0.9772, 0.4317], ["Si", 0.7757, 0.2678, 0.4303], ["Si", 0.4826, 0.4826, 0.427], ["Si", 0.7784, 0.776, 0.4308], ["Si", 0.1305, 0.3721, 0.3883], ["Si", 0.3809, 0.126, 0.3903], ["Si", 0.1263, 0.8783, 0.3882], ["Si", 0.3747, 0.6315, 0.3882], ["Si", 0.6292, 0.3738, 0.3873], ["Si", 0.8742, 0.1236, 0.3861], ["Si", 0.6302, 0.8745, 0.3875], ["Si", 0.8782, 0.6302, 0.3866], ["Si", 0.003, 0.2491, 0.3445], ["Si", 0.2515, 0.0048, 0.3455], ["Si", 0.0051, 0.7521, 0.344], ["Si", 0.251, 0.5022, 0.345], ["Si", 0.5019, 0.2492, 0.3447], ["Si", 0.7486, 0.0014, 0.3436], ["Si", 0.5034, 0.7501, 0.3444], ["Si", 0.7504, 0.5037, 0.3443], ["Si", 0.125, 0.125, 0.3008], ["Si", 0.375, 0.375, 0.3008], ["Si", 0.125, 0.625, 0.3008], ["Si", 0.375, 0.875, 0.3008], ["Si", 0.625, 0.125, 0.3008], ["Si", 0.875, 0.375, 0.3008], ["Si", 0.625, 0.625, 0.3008], ["Si", 0.875, 0.875, 0.3008], ["Si", 0.0, 0.0, 0.2579], ["Si", 0.25, 0.25, 0.2579], ["Si", 0.0, 0.5, 0.2579], ["Si", 0.25, 0.75, 0.2579], ["Si", 0.5, 0.0, 0.2579], ["Si", 0.75, 0.25, 0.2579], ["Si", 0.5, 0.5, 0.2579], ["Si", 0.75, 0.75, 0.2579], ["Si", 0.125, 0.375, 0.2149], ["Si", 0.375, 0.125, 0.2149], ["Si", 0.125, 0.875, 0.2149], ["Si", 0.375, 0.625, 0.2149], ["Si", 0.625, 0.375, 0.2149], ["Si", 0.875, 0.125, 0.2149], ["Si", 0.625, 0.875, 0.2149], ["Si", 0.875, 0.625, 0.2149], ["Si", 0.0, 0.25, 0.1719], ["Si", 0.25, 0.0, 0.1719], ["Si", 0.0, 0.75, 0.1719], ["Si", 0.25, 0.5, 0.1719], ["Si", 0.5, 0.25, 0.1719], ["Si", 0.75, 0.0, 0.1719], ["Si", 0.5, 0.75, 0.1719], ["Si", 0.75, 0.5, 0.1719], ["Si", 0.125, 0.125, 0.1289], ["Si", 0.375, 0.375, 0.1289], ["Si", 0.125, 0.625, 0.1289], ["Si", 0.375, 0.875, 0.1289], ["Si", 0.625, 0.125, 0.1289], ["Si", 0.875, 0.375, 0.1289], ["Si", 0.625, 0.625, 0.1289], ["Si", 0.875, 0.875, 0.1289], ["Si", 0.9968, 0.0072, 0.0864], ["Si", 0.2468, 0.2556, 0.0839], ["Si", 0.0016, 0.503, 0.0867], ["Si", 0.2457, 0.7513, 0.0867], ["Si", 0.499, 0.0054, 0.0854], ["Si", 0.7443, 0.2561, 0.0838], ["Si", 0.503, 0.5016, 0.0853], ["Si", 0.742, 0.7542, 0.0873], ["Si", 0.1244, 0.3878, 0.0399], ["Si", 0.3806, 0.1362, 0.0415], ["Si", 0.1235, 0.8821, 0.0451], ["Si", 0.3776, 0.6313, 0.0452], ["Si", 0.6265, 0.3884, 0.0374], ["Si", 0.8774, 0.136, 0.0421], ["Si", 0.6236, 0.8798, 0.0424], ["Si", 0.8733, 0.6328, 0.0481], ["Si", 0.9781, 0.2839, 0.9977], ["Si", 0.2654, 0.9915, 0.004], ["Si", 0.9692, 0.7812, 0.0066], ["Si", 0.276, 0.497, 0.9995], ["Si", 0.479, 0.2831, 0.9951], ["Si", 0.7686, 0.9898, 0.0025], ["Si", 0.469, 0.7814, 0.0019], ["Si", 0.7811, 0.5028, 0.9987], ["Ta", 0.6892, 0.5832, 0.5155], ["Ta", 0.836, 0.227, 0.7514], ["Al", 0.4003, 0.8582, 0.76], ["O", 0.6807, 0.5574, 0.7963], ["O", 0.9491, 0.084, 0.5382], ["O", 0.8385, 0.2449, 0.6038], ["O", 0.5022, 0.5013, 0.7253], ["O", 0.7311, 0.5011, 0.6323], ["O", 0.8699, 0.7257, 0.6356], ["O", 0.4791, 0.1841, 0.8748], ["O", 0.9305, 0.3313, 0.8493], ["O", 0.7294, 0.2174, 0.4756], ["O", 0.2036, 0.1175, 0.5453], ["Al", 0.987, 0.6122, 0.6291], ["Al", 0.8261, 0.1093, 0.5735], ["Al", 0.6805, 0.5393, 0.8512], ["Ta", 0.2504, 0.4928, 0.829], ["O", 0.3434, 0.8711, 0.6327], ["O", 0.002, 0.4949, 0.6675], ["O", 0.3628, 0.378, 0.9878], ["Ta", 0.0169, 0.8742, 0.8761], ["O", 0.3732, 0.3836, 0.8586], ["Ta", 0.1195, 0.3723, 0.6643], ["O", 0.827, 0.5641, 0.8704], ["Ta", 0.4462, 0.6274, 0.9079], ["O", 0.9692, 0.1364, 0.7853], ["O", 0.9595, 0.3504, 0.7579], ["O", 0.8539, 0.9587, 0.5961], ["Al", 0.3912, 0.0102, 0.6708], ["O", 0.7457, 0.2868, 0.7956], ["O", 0.2531, 0.5804, 0.9558], ["O", 0.5931, 0.2541, 0.627], ["O", 0.873, 0.3876, 0.9871], ["O", 0.2342, 0.0751, 0.8169], ["Al", 0.5062, 0.3409, 0.8951], ["Ta", 0.2921, 0.7059, 0.6372], ["Ta", 0.3236, 0.2089, 0.8439], ["O", 0.2384, 0.2257, 0.481], ["O", 0.8782, 0.8823, 0.4463], ["O", 0.3776, 0.3835, 0.4443], ["O", 0.3008, 0.533, 0.7765], ["Al", 0.5517, 0.1179, 0.5992], ["O", 0.0177, 0.5457, 0.9113], ["O", 0.7021, 0.0516, 0.9619], ["O", 0.095, 0.9672, 0.5971], ["O", 0.2457, 0.3975, 0.703], ["Ta", 0.1329, 0.9929, 0.7796], ["O", 0.4856, 0.4757, 0.9256], ["O", 0.8288, 0.4906, 0.5123], ["O", 0.4909, 0.7247, 0.9544], ["O", 0.1884, 0.4008, 0.612], ["Al", 0.8895, 0.8914, 0.6465], ["Ta", 0.6084, 0.8583, 0.674], ["O", 0.9543, 0.5324, 0.5828], ["O", 0.7569, 0.9316, 0.6754], ["O", 0.3422, 0.379, 0.5422], ["O", 0.6669, 0.1074, 0.5572], ["O", 0.0327, 0.5372, 0.4708], ["O", 0.4372, 0.2371, 0.7927], ["O", 0.5367, 0.0062, 0.6411], ["O", 0.5917, 0.4725, 0.5481], ["O", 0.2042, 0.0441, 0.9624], ["Ta", 0.5848, 0.6244, 0.7542], ["O", 0.0197, 0.8006, 0.5341], ["O", 0.0499, 0.069, 0.4649], ["O", 0.4666, 0.7216, 0.7778], ["O", 0.5291, 0.2442, 0.9466], ["O", 0.0243, 0.8946, 0.8166], ["O", 0.4763, 0.981, 0.7844], ["Ta", 0.5171, 0.1253, 0.7578], ["Ta", 0.2578, 0.9882, 0.586], ["O", 0.8827, 0.7891, 0.8959], ["O", 0.4913, 0.2424, 0.5086], ["O", 0.5509, 0.9455, 0.8985], ["Al", 0.9659, 0.4857, 0.8634], ["O", 0.4079, 0.1094, 0.5737], ["O", 0.8708, 0.8849, 0.9893], ["O", 0.0073, 0.7052, 0.9641], ["O", 0.026, 0.0286, 0.8986], ["O", 0.4503, 0.8868, 0.7063], ["O", 0.267, 0.8434, 0.5543], ["O", 0.7874, 0.293, 0.6959], ["O", 0.2421, 0.8667, 0.7672], ["O", 0.0312, 0.2362, 0.9536], ["O", 0.3815, 0.8786, 0.4431], ["O", 0.1265, 0.6935, 0.6288], ["O", 0.7654, 0.5852, 0.9562], ["Al", 0.3368, 0.2111, 0.5303], ["O", 0.0841, 0.5315, 0.8298], ["Al", 0.9801, 0.9325, 0.5594], ["O", 0.6578, 0.7386, 0.7181], ["O", 0.1848, 0.3174, 0.8169], ["Al", 0.6157, 0.1401, 0.503], ["Al", 0.7322, 0.6548, 0.6142], ["O", 0.4301, 0.1269, 0.7084], ["Al", 0.1652, 0.7409, 0.5259], ["O", 0.7349, 0.1421, 0.8755], ["Al", 0.0276, 0.2861, 0.8035], ["Al", 0.2654, 0.4863, 0.5732], ["Al", 0.7685, 0.2795, 0.8503], ["Al", 0.4844, 0.4035, 0.5152], ["O", 0.0393, 0.3188, 0.5249], ["O", 0.5715, 0.6439, 0.8702], ["O", 0.3676, 0.8871, 0.9917], ["O", 0.1445, 0.7797, 0.8976], ["Ta", 0.0025, 0.4823, 0.5281], ["O", 0.3576, 0.5959, 0.5988], ["O", 0.5373, 0.5145, 0.4754], ["O", 0.2193, 0.7282, 0.4751], ["O", 0.8818, 0.372, 0.4384], ["O", 0.6055, 0.7395, 0.6337], ["O", 0.3062, 0.6137, 0.87], ["Ta", 0.7391, 0.3317, 0.6404], ["Al", 0.8755, 0.6409, 0.9209], ["Al", 0.1275, 0.6496, 0.931], ["O", 0.3203, 0.6451, 0.6908], ["O", 0.1618, 0.5746, 0.5417], ["Al", 0.3396, 0.5127, 0.7226], ["O", 0.0514, 0.2171, 0.6669], ["O", 0.7146, 0.702, 0.4702], ["Ta", 0.6082, 0.0888, 0.9118], ["O", 0.6876, 0.1156, 0.7448], ["O", 0.6507, 0.384, 0.869], ["O", 0.2272, 0.1935, 0.8917], ["O", 0.2554, 0.0698, 0.6472], ["O", 0.1519, 0.0732, 0.7291], ["Al", 0.1094, 0.0666, 0.675], ["O", 0.5545, 0.0191, 0.4751], ["Al", 0.121, 0.1305, 0.9275], ["O", 0.0096, 0.9453, 0.6752], ["O", 0.7219, 0.6844, 0.5602], ["Al", 0.0785, 0.161, 0.5096]]}, "structure_after_r2scan": {"lattice_angstrom": [[10.88, 0.0, 0.0], [0.0, 10.88, 0.0], [0.0, 0.0, 31.643]], "sites_fractional": [["Si", 0.9773, 0.9776, 0.4281], ["Si", 0.2763, 0.2651, 0.4326], ["Si", 0.9796, 0.4733, 0.4252], ["Si", 0.2714, 0.7717, 0.4304], ["Si", 0.4888, 0.9683, 0.4304], ["Si", 0.7727, 0.2616, 0.4291], ["Si", 0.4787, 0.4776, 0.4251], ["Si", 0.7766, 0.7665, 0.4299], ["Si", 0.1309, 0.3674, 0.3882], ["Si", 0.3816, 0.121, 0.3901], ["Si", 0.125, 0.8727, 0.3877], ["Si", 0.3721, 0.6264, 0.3871], ["Si", 0.6271, 0.37, 0.3867], ["Si", 0.8716, 0.1182, 0.3856], ["Si", 0.629, 0.8673, 0.387], ["Si", 0.8782, 0.6246, 0.3861], ["Si", 0.0008, 0.246, 0.3443], ["Si", 0.2496, 0.0019, 0.3452], ["Si", 0.0031, 0.7493, 0.3434], ["Si", 0.2485, 0.4987, 0.3442], ["Si", 0.4996, 0.2465, 0.3441], ["Si", 0.7458, 0.9975, 0.3431], ["Si", 0.5012, 0.7469, 0.3437], ["Si", 0.7486, 0.5012, 0.3439], ["Si", 0.125, 0.125, 0.3008], ["Si", 0.375, 0.375, 0.3008], ["Si", 0.125, 0.625, 0.3008], ["Si", 0.375, 0.875, 0.3008], ["Si", 0.625, 0.125, 0.3008], ["Si", 0.875, 0.375, 0.3008], ["Si", 0.625, 0.625, 0.3008], ["Si", 0.875, 0.875, 0.3008], ["Si", 0.0, 0.0, 0.2579], ["Si", 0.25, 0.25, 0.2579], ["Si", 0.0, 0.5, 0.2579], ["Si", 0.25, 0.75, 0.2579], ["Si", 0.5, 0.0, 0.2579], ["Si", 0.75, 0.25, 0.2579], ["Si", 0.5, 0.5, 0.2579], ["Si", 0.75, 0.75, 0.2579], ["Si", 0.125, 0.375, 0.2149], ["Si", 0.375, 0.125, 0.2149], ["Si", 0.125, 0.875, 0.2149], ["Si", 0.375, 0.625, 0.2149], ["Si", 0.625, 0.375, 0.2149], ["Si", 0.875, 0.125, 0.2149], ["Si", 0.625, 0.875, 0.2149], ["Si", 0.875, 0.625, 0.2149], ["Si", 0.0, 0.25, 0.1719], ["Si", 0.25, 0.0, 0.1719], ["Si", 0.0, 0.75, 0.1719], ["Si", 0.25, 0.5, 0.1719], ["Si", 0.5, 0.25, 0.1719], ["Si", 0.75, 0.0, 0.1719], ["Si", 0.5, 0.75, 0.1719], ["Si", 0.75, 0.5, 0.1719], ["Si", 0.125, 0.125, 0.1289], ["Si", 0.375, 0.375, 0.1289], ["Si", 0.125, 0.625, 0.1289], ["Si", 0.375, 0.875, 0.1289], ["Si", 0.625, 0.125, 0.1289], ["Si", 0.875, 0.375, 0.1289], ["Si", 0.625, 0.625, 0.1289], ["Si", 0.875, 0.875, 0.1289], ["Si", 0.9976, 0.0051, 0.0861], ["Si", 0.2476, 0.2542, 0.0839], ["Si", 0.0019, 0.5018, 0.0866], ["Si", 0.2457, 0.7502, 0.0868], ["Si", 0.4991, 0.0037, 0.0853], ["Si", 0.7452, 0.2541, 0.084], ["Si", 0.5029, 0.5003, 0.0855], ["Si", 0.7424, 0.7528, 0.0874], ["Si", 0.1225, 0.3839, 0.0396], ["Si", 0.3777, 0.1309, 0.0411], ["Si", 0.1219, 0.8773, 0.0444], ["Si", 0.3756, 0.6279, 0.0453], ["Si", 0.6247, 0.3836, 0.0375], ["Si", 0.8759, 0.1322, 0.042], ["Si", 0.6215, 0.8754, 0.0422], ["Si", 0.871, 0.6287, 0.0481], ["Si", 0.9765, 0.2788, 0.9977], ["Si", 0.2645, 0.9844, 0.0035], ["Si", 0.9657, 0.7768, 0.0065], ["Si", 0.2748, 0.4924, 0.9999], ["Si", 0.476, 0.2784, 0.9958], ["Si", 0.7666, 0.9854, 0.0031], ["Si", 0.4674, 0.7757, 0.0019], ["Si", 0.7788, 0.4959, 0.9995], ["Ta", 0.6826, 0.567, 0.5133], ["Ta", 0.8292, 0.2121, 0.7517], ["Al", 0.3975, 0.839, 0.7591], ["O", 0.6753, 0.5435, 0.7971], ["O", 0.9447, 0.069, 0.5366], ["O", 0.834, 0.2236, 0.6038], ["O", 0.495, 0.4811, 0.7261], ["O", 0.7231, 0.4799, 0.6309], ["O", 0.8631, 0.704, 0.6339], ["O", 0.4691, 0.1744, 0.8751], ["O", 0.921, 0.3192, 0.8491], ["O", 0.7263, 0.2101, 0.4745], ["O", 0.2005, 0.0997, 0.5431], ["Al", 0.9828, 0.5932, 0.6277], ["Al", 0.8216, 0.0917, 0.5716], ["Al", 0.6734, 0.53, 0.8523], ["Ta", 0.2422, 0.4817, 0.828], ["O", 0.3382, 0.8527, 0.6313], ["O", 0.9975, 0.4749, 0.6658], ["O", 0.3611, 0.374, 0.9871], ["Ta", 0.0105, 0.8616, 0.8763], ["O", 0.3631, 0.3704, 0.8571], ["Ta", 0.1154, 0.3526, 0.6623], ["O", 0.8204, 0.551, 0.8716], ["Ta", 0.4388, 0.6213, 0.9081], ["O", 0.963, 0.1247, 0.7848], ["O", 0.9483, 0.3393, 0.7585], ["O", 0.8488, 0.9391, 0.5932], ["Al", 0.3867, 0.9893, 0.6696], ["O", 0.735, 0.2704, 0.7953], ["O", 0.2506, 0.574, 0.9551], ["O", 0.5874, 0.2325, 0.627], ["O", 0.8722, 0.3831, 0.9863], ["O", 0.2306, 0.0612, 0.8145], ["Al", 0.4976, 0.3307, 0.895], ["Ta", 0.2885, 0.6862, 0.6352], ["Ta", 0.3156, 0.1958, 0.8436], ["O", 0.2353, 0.2129, 0.4794], ["O", 0.8744, 0.8747, 0.4456], ["O", 0.3786, 0.3758, 0.4468], ["O", 0.288, 0.5184, 0.7745], ["Al", 0.5473, 0.0987, 0.5978], ["O", 0.0125, 0.5352, 0.912], ["O", 0.6993, 0.0465, 0.962], ["O", 0.0903, 0.9526, 0.594], ["O", 0.241, 0.3788, 0.7009], ["Ta", 0.1289, 0.9731, 0.7792], ["O", 0.4757, 0.4677, 0.9235], ["O", 0.8236, 0.4746, 0.5113], ["O", 0.4904, 0.7128, 0.9551], ["O", 0.1842, 0.381, 0.6101], ["Al", 0.8825, 0.8694, 0.6433], ["Ta", 0.6036, 0.8378, 0.6731], ["O", 0.9503, 0.516, 0.5813], ["O", 0.7522, 0.9111, 0.6731], ["O", 0.3379, 0.3616, 0.5402], ["O", 0.6624, 0.0919, 0.5558], ["O", 0.0292, 0.5282, 0.4704], ["O", 0.4305, 0.2168, 0.792], ["O", 0.5313, 0.9859, 0.6396], ["O", 0.587, 0.4483, 0.5431], ["O", 0.2026, 0.0347, 0.9615], ["Ta", 0.5795, 0.6047, 0.7541], ["O", 0.0166, 0.7826, 0.5326], ["O", 0.0468, 0.0559, 0.4639], ["O", 0.4601, 0.7011, 0.777], ["O", 0.5228, 0.2371, 0.9466], ["O", 0.02, 0.8796, 0.8162], ["O", 0.4757, 0.9603, 0.7832], ["Ta", 0.5127, 0.1064, 0.7573], ["Ta", 0.2537, 0.9702, 0.5844], ["O", 0.8757, 0.7764, 0.8948], ["O", 0.4856, 0.2248, 0.5063], ["O", 0.5418, 0.9382, 0.9001], ["Al", 0.9584, 0.472, 0.8649], ["O", 0.4033, 0.0914, 0.5726], ["O", 0.8691, 0.8814, 0.9885], ["O", 0.0007, 0.6988, 0.9635], ["O", 0.0187, 0.0149, 0.8993], ["O", 0.444, 0.8654, 0.7051], ["O", 0.2632, 0.823, 0.554], ["O", 0.7811, 0.2752, 0.6955], ["O", 0.2398, 0.8487, 0.7673], ["O", 0.0275, 0.2286, 0.9533], ["O", 0.3775, 0.8732, 0.4424], ["O", 0.1226, 0.674, 0.6282], ["O", 0.7592, 0.5766, 0.9566], ["Al", 0.3332, 0.1943, 0.5285], ["O", 0.0752, 0.5156, 0.8302], ["Al", 0.9755, 0.9162, 0.5563], ["O", 0.6507, 0.7188, 0.7174], ["O", 0.1776, 0.3039, 0.8159], ["Al", 0.614, 0.1283, 0.5011], ["Al", 0.7247, 0.6327, 0.6126], ["O", 0.4249, 0.1045, 0.708], ["Al", 0.1618, 0.7228, 0.5238], ["O", 0.7251, 0.1306, 0.8748], ["Al", 0.0197, 0.2754, 0.8036], ["Al", 0.2608, 0.4675, 0.5711], ["Al", 0.7588, 0.2677, 0.8501], ["Al", 0.4743, 0.3881, 0.5091], ["O", 0.0355, 0.3035, 0.5234], ["O", 0.5653, 0.636, 0.8702], ["O", 0.3667, 0.8808, 0.9899], ["O", 0.1388, 0.7678, 0.897], ["Ta", 0.9964, 0.4667, 0.5261], ["O", 0.3533, 0.5764, 0.5971], ["O", 0.5316, 0.5125, 0.4733], ["O", 0.2194, 0.7166, 0.4735], ["O", 0.8805, 0.3646, 0.4373], ["O", 0.5992, 0.7185, 0.6331], ["O", 0.3034, 0.6017, 0.8674], ["Ta", 0.7328, 0.311, 0.6397], ["Al", 0.8708, 0.6312, 0.922], ["Al", 0.1212, 0.6402, 0.9317], ["O", 0.3171, 0.6248, 0.6887], ["O", 0.1584, 0.5587, 0.5404], ["Al", 0.3332, 0.4942, 0.7215], ["O", 0.0469, 0.1973, 0.6653], ["O", 0.7158, 0.6898, 0.4694], ["Ta", 0.6016, 0.0808, 0.9131], ["O", 0.6831, 0.0973, 0.7442], ["O", 0.6414, 0.3737, 0.8683], ["O", 0.2159, 0.1772, 0.8899], ["O", 0.2499, 0.0489, 0.6463], ["O", 0.1382, 0.047, 0.7273], ["Al", 0.1019, 0.0457, 0.6727], ["O", 0.5571, 0.0043, 0.474], ["Al", 0.113, 0.1182, 0.928], ["O", 0.0047, 0.9225, 0.6708], ["O", 0.7107, 0.6652, 0.5593], ["Al", 0.0754, 0.1472, 0.5079]]}, "definitions": "The barrier for holes is the channel's valence edge less the insulator's, and that for electrons is the insulator's conduction edge less the channel's. By our own rule, the glass's valence edge passes over one filled level for every 20 anions, which in oxides usually puts it 0.2 to 0.7 eV under the highest, and with nitrogen can put it further. Its conduction edge passes over up to as many empty levels that are spread over fewer than ten atoms.", "run_times": ["r²SCAN and HSE06 on the channel's crystal in our DFT code (8 atoms): 26 s on 16 vCPUs (Intel Xeon).", "melt, quench and vibrations of the glass with PET-MAD, 6 runs (110 atoms): 2,132 to 2,252 s each on 4 vCPUs (AMD EPYC).", "r²SCAN relaxation of the glass in our DFT code, 6 runs (110 atoms): 205 to 323 s each on 16 vCPUs (AMD EPYC, Intel Xeon).", "levels of the glass in our DFT code, once with HSE06 and twice with dielectric-dependent PBE0, 6 runs (110 atoms): 183 to 778 s each on 16 vCPUs (AMD EPYC, Intel Xeon).", "melt and quench of the insulator on the channel with PET-MAD, 10 runs (220 atoms): 683 to 1,716 s each on 16 vCPUs (AMD EPYC, Intel Xeon).", "r²SCAN relaxation of the stack in our DFT code, 10 runs (220 atoms): 88 to 521 s each on 16 vCPUs (AMD EPYC, Intel Xeon)."]}